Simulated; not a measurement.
{"formula": "Li3Pr2(BO3)3", "space_group": "P2_1/c", "property": "effective masses", "method": {"name": "r²SCAN without spin–orbit coupling or phonons, as the bare bands' conductivity masses, averaged over each edge's carriers at 300 K", "program": "Our DFT code and BoltzTraP2 26.3.1"}, "notes": ["A carrier's mass is the harmonic mean over directions.", "The distance to the next band is the least at one k-point, among the states within 0.1 eV of the edge.", "Real 4f levels, which are left out, can lie within the gap, and then take the place of a band edge.", "Coordinates of k are in the reciprocal axes of the conventional cell.", "The remaining notes are on the crystal's structure and ground state.", "Pr is calculated as trivalent, with its 4f electrons held in the core, so their moment and levels are left out. Its PAW file is pslibrary's, regenerated with an added f projector that was set by agreement with VASP.", "Pr's filled 4f level can really lie above the anions' bands, and narrow the gap greatly.", "The gap in r²SCAN is usually too narrow, unless a real 4f level lies inside it."], "caution": "Some of these results are doubtful; see the notes after them.", "structure": {"cell": {"a": 5.818, "b": 14.176, "c": 9.401, "beta": 113.14}, "sites": [["Li", "4e", 0.081, 0.2149, 0.2901], ["Li", "4e", 0.0769, 0.6661, 0.0044], ["Li", "4e", 0.446, 0.1107, 0.2919], ["Pr", "4e", 0.1535, 0.0025, 0.8403], ["Pr", "4e", 0.4418, 0.6643, 0.8083], ["B", "4e", 0.116, 0.164, 0.0288], ["B", "4e", 0.2362, 0.0141, 0.4864], ["B", "4e", 0.3861, 0.6771, 0.4833], ["O", "4e", -0.0074, 0.6697, 0.6301], ["O", "4e", 0.1737, 0.5658, 0.8956], ["O", "4e", 0.1666, 0.0752, 0.0936], ["O", "4e", 0.177, 0.2426, 0.1214], ["O", "4e", 0.1888, 0.1017, 0.4184], ["O", "4e", 0.2874, 0.6698, 0.324], ["O", "4e", 0.3471, 0.0061, 0.645], ["O", "4e", 0.4078, 0.7377, 0.0561], ["O", "4e", 0.4546, 0.595, 0.5689]], "relaxed_in": "r²SCAN", "starting_structure": "a measured one from the Crystallography Open Database"}, "values": {"electron_mass_mₑ": 3.8, "electron_masses_by_direction_mₑ": {"at 18° from [101]": 2.9, "at 11° from [10−1]": 3.5, "along b": 6.0}, "electron_density_of_states_mass_mₑ": 6.5, "effective_density_of_conduction_states_at_300_K_per_cm3": 4.2e+20, "conduction_bottom_at": "near k = (0.35, 0, −0.5)", "distance_to_the_next_conduction_band_eV": 0.0, "hole_mass_mₑ": 2.3, "hole_masses_by_direction_mₑ": {"at 3° from the normal to the ab plane": 1.5, "along b": 1.7, "at 3° from a": 28}, "hole_density_of_states_mass_mₑ": 5.3, "effective_density_of_valence_states_at_300_K_per_cm3": 3.1e+20, "valence_top_at": "near k = (0.37, 0, −0.25)", "distance_to_the_next_valence_band_eV": 0.0}, "ground_state": {"method": "r²SCAN", "program": "our DFT code", "energy_above_hull_meV_per_atom": 1, "magnetic_order_without_4f_moments": "none"}, "notes_on_the_results": {"on_the_method": {"known_error": "We have no test on bands as narrow as its electrons', whose masses depend strongly on the functional, and whose real carriers often hop as small polarons."}}, "run_times": {"this_property": ["Our DFT code, r²SCAN single point with band energies, 7 runs (68 atoms, 12 k-points): from 11 s (bands at 2 k-points) to 3.6 min (bands at 320 k-points) on 16 vCPUs (AMD EPYC), summing to 12 min.", "BoltzTraP2, band interpolation and Boltzmann transport (68 atoms, 14 bands, 593 irreducible k-points): 21 s on 4 vCPUs (AMD EPYC).", "Together these used 3.2 vCPU-hours."]}}